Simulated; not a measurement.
{"formula": "Cr2AlB6", "space_group": "P6/mmm", "property": "plasma frequency and Fermi velocity", "method": {"name": "r²SCAN", "program": "The DFT code and BoltzTraP2 26.3.1", "known_error": "In our tests on 28 metals, its plasma frequencies missed the measured ones by 13% in the median and were mostly too high, most of all in the magnets Fe and FeSn, at 1.7 and 2.6 times the measured."}, "notes": ["BoltzTraP2 interpolated the bands from 555 irreducible k-points. The sums over the Fermi surface are at 300 K, without spin–orbit coupling. The plasma frequency is Drude's, unscreened. All electrons are taken to have one mean free path λ, which isn't calculated. Correlations that make electrons heavier are left out.", "These are the figures of the magnetic order that is given, and can change much with that order.", "The remaining notes are on the crystal's structure and ground state.", "r²SCAN puts the magnetic metals Cr, Fe and Co too low in energy beside many of their compounds, so one that has been made can seem unstable, most of all where that element is among its competing phases.", "r²SCAN can give a metal moments that are too large, or that the real one lacks, and can choose the wrong order."], "values": {"plasma_frequency_eV": 3.32, "rms_fermi_velocity_1e5_m_per_s": 4.24, "resistivity_times_mean_free_path_1e-16_ohm_m2": 20.4, "lowest_plasma_frequency_eV": 2.93, "highest_plasma_frequency_eV": 3.49, "resistivity_times_mean_free_path_along_best_axis_1e-16_ohm_m2": 19.7, "resistivity_times_mean_free_path_along_worst_axis_1e-16_ohm_m2": 21.9, "spin_polarisation_of_current_percent": -19}, "structure": {"cell": {"a": 5.137, "c": 3.108}, "sites": [["Cr", "2c", "1/3", "2/3", 0], ["Al", "1a", 0, 0, 0], ["B", "6k", 0.3343, 0, 0.5]], "relaxed_in": "r²SCAN", "starting_structure": "a calculated one from the Alexandria database"}, "ground_state": {"method": "r²SCAN", "program": "dft", "energy_above_hull_meV_per_atom": 24, "magnetic_order": "ferromagnetic"}, "notes_on_the_results": {"notes": ["The plasma frequency is 3.49 eV in the ab plane and 2.93 along c, with a root mean square of 3.32.", "The resistivity times λ is 19.7 × 10⁻¹⁶ Ω m² in the ab plane and 21.9 along c, with a harmonic mean of 20.4.", "The mean plasma frequency is 2.11 eV for the majority spin and 2.56 eV for the minority spin, which add in squares. In these sums the two spins have 0.11 and 0.07 states per eV and atom, with root-mean-square velocities of 3.44 and 5.27 × 10⁵ m/s. With one relaxation time, the current's spin polarisation is 19%, in favour of the minority spin."]}, "run_times": {"this_property": ["r²SCAN single point with band energies, 5 runs (9 atoms, 1,600 k-points, spin-polarised): from 9 s (bands at 96 k-points) to 12 s (bands at 555 k-points) on 16 vCPUs (AMD EPYC), summing to 52 s.", "BoltzTraP2, band interpolation and Boltzmann transport, 3 runs (9 atoms): from 8 s (8 bands, 96 irreducible k-points) to 9 s (8 bands, 555 irreducible k-points) on 4 vCPUs (AMD EPYC), summing to 26 s.", "Together these used 16 vCPU-minutes."]}}